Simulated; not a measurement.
{"step": "HCOOH* + I* → HCOO* + HI*", "covered_by": "I*, 6 in the cell, or 5.3 a nm²", "face": "Mo(110)", "about": "Part of a network of reactions for the thermal atomic layer deposition of Mo on itself. The slab was cut from the crystal at rev-vdW-DF2's lattice (a = 3.149 Å), and is 6.7 Å thick, with its lowest 50% of atoms held. In rev-vdW-DF2's tests of this slab with Cl, CO and an adatom, a finer k-mesh than the energies' moved an energy of adsorption by up to 0.03 eV (1.5%), a wider cell (where the site was the same) by 0.02 eV (0.8%), and more held layers by 0.02 eV (0.9%), where the percentages are of those energies' mean size. ", "method": "Plane-wave PAW DFT in our DFT code. rev-vdW-DF2 made the structures and vibrations, from starts that learned potentials proposed, and r²SCAN+rVV10, optB88-vdW and RPBE are single points on those structures. optB88-vdW is close kin to rev-vdW-DF2, so their agreement shows little. RPBE has no dispersion, so it binds large fragments too weakly, to the slab and to each other. A star marks what is adsorbed. Energies are electronic, with no zero-point energy unless they say so. PET-MAD ran with D3 dispersion. The slab is Mo64, with its lowest 32 atoms held, in a cell of 1.12 nm² by 25 Å, with a dipole correction. Its k-mesh is 2×2 shifted for structures and 3×3 for energies, which are extrapolated from a Gaussian smearing of 0.2 eV. Each energy had a search for lower electronic states. rev-vdW-DF2's also tested for a magnet, and the other methods have spin only where it found one. In a bond or a structure the slab's atoms are marked (s) and the layer's (l), and z is from the slab's highest atom under the layer alone. Atoms count as bonded within 1.22 times the sum of their covalent radii plus 0.1 Å, and hollows of different stacking aren't told apart. Wavenumbers are with the slab held still, so by the reduced mass the stretch of a bond to one of its atoms is too low, by up to about half where that atom is much the lighter. The layer is held still too, so the stretch of a heavy atom's bond to one of its light atoms can be several times too low. The layer's copies are spectators, and whatever the equation names is added to them. Every structure has that same count, which stay whole on the slab but are arranged anew, and its energy is taken against the layer alone, as its own search arranged it, which needn't be the lowest way. What is added can squeeze the spectators into the rest of a small cell, which can cost more than on a wide face at this coverage. Only a metal atom that is added, bare or in a complex, may bond to spectators, and not if one of its ligands is their like. Any other bond to one counts as another species, and so as another step. Whether such a layer would form, or last at a process's temperature, isn't tested here. Each reactant and product is at its lowest found, in a cell of its own with the whole layer.", "the_layer_alone_in_rev-vdW-DF2": {"copies_by_their_bonds": {"I to 3 Mo": 6}}, "search": "The learned potential PET-MAD began 18 scans and 40 guesses with the bonds half made, tried tops in 64 further arrangements of the spectators, and refined the lowest. DFT tried 3 of its lowest paths, and a lower one may exist. Moves between sites, of the spectators too, are taken to be faster than the step.", "known_errors": ["Against 15 barriers of small molecules on Ru, Rh, Ir and NiAl, derived from measurements (three are those of functionals that match molecular beams, one of them RPBE), the mean absolute error was 0.41 eV (46% of the mean size) in rev-vdW-DF2, 0.50 (55%) in r²SCAN+rVV10, 0.35 (39%) in optB88-vdW and 0.16 (18%) in RPBE. On average rev-vdW-DF2 put the 7 from the gas 0.56 eV (77%) too low, the 5 splittings on the surface 0.29 eV (31%) too low and the 3 recombinations 0.28 eV (22%) too high. In rev-vdW-DF2, 29 differences between them of over 0.2 eV (0.87 on average) were 58% off, and 86% had the right sign. So rev-vdW-DF2 missed our pass mark (0.2 eV and 25%, with differences under 50% off and 85% right in sign). RPBE met it. Trends between faces are barely tested. No measured case had a halogen, a precursor or a large ligand, or was on Mo or a silicide.", "That check is of clean faces. Among spectators only two values were checked, water's binding among O on Ru and CO's barrier to burning among O on Rh (with 0.44 of a layer, against the measured 0.5), and the mean absolute error was 0.18 eV (20% of the mean size) in rev-vdW-DF2, 0.33 (37%) in r²SCAN+rVV10, 0.18 (21%) in optB88-vdW and 0.27 (30%) in RPBE. These are too few for a pass.", "A lower arrangement may exist. A fragment that is no step's reactant has seldom had such a start.", "Of 161 random states and tops on covered faces, a search twice as long from another seed found one lower by over 0.1 eV for 29 (18%), by 1.12 eV at most, and only a higher one for 25. It found one for 1 of the 2 that had none.", "In 14 random cases with no spin in the narrower cells, VASP's r²SCAN+rVV10 gave the saddles' heights over their two ends within 0.008 eV of this program's on average (1.0% of their mean size), and 0.04 eV at worst."], "outcome": "The top is a saddle that was converged on DFT's forces, with a negative curvature along its mode. DFT relaxations from its two sides gave the structures before and after it. Those could stop at 0.05 eV/Å, so either may be a shelf and no true minimum.", "top_above_the_reactants_eV": {"covered": {"rev-vdW-DF2": 1.42, "r²SCAN+rVV10": 1.65, "optB88-vdW": 1.28, "RPBE": 1.08, "range": "0.57 eV, 42% of their mean size (0.37 eV without RPBE)"}, "clean": {"rev-vdW-DF2": 1.3, "r²SCAN+rVV10": 1.41, "optB88-vdW": 1.33, "RPBE": 1.39}}, "top_above_the_products_eV": {"covered": {"rev-vdW-DF2": 0.72, "r²SCAN+rVV10": 0.8, "optB88-vdW": 0.68, "RPBE": 0.69, "range": "0.12 eV, 17% of their mean size (0.12 eV without RPBE)"}, "clean": {"rev-vdW-DF2": 0.0, "r²SCAN+rVV10": -0.02, "optB88-vdW": 0.01, "RPBE": 0.09}}, "reaction_energy_eV": {"covered": {"rev-vdW-DF2": 0.69, "r²SCAN+rVV10": 0.85, "optB88-vdW": 0.6, "RPBE": 0.39, "range": "0.46 eV, 73% of their mean size (0.25 eV without RPBE)", "signs": "agree"}, "clean": {"rev-vdW-DF2": 1.3, "r²SCAN+rVV10": 1.43, "optB88-vdW": 1.32, "RPBE": 1.31}}, "rise_of_the_top_from_the_clean_face_eV": {"rev-vdW-DF2": 1.86, "r²SCAN+rVV10": 2.03, "optB88-vdW": 1.78, "RPBE": 1.99, "range": "0.25 eV, 13% of their mean size (0.25 eV without RPBE)", "signs": "agree"}, "rates": {"about": "By transition-state theory, at kT/h over the highest in free energy of the top and the two sides, with no tunnelling, diffusion or count of equivalent paths. Where two fragments meet, a constant is per site, and is to be multiplied by both coverages. The adsorbate's atoms vibrate harmonically on a rigid slab, with imaginary modes and those under 50 cm⁻¹ raised to that, which understates the entropy of what is loosely bound. They leave out the layer's own vibrations and the entropy of its arrangements.", "°C": [200, 300, 400], "forward": {"rev-vdW-DF2_zero_point_change_to_the_top_eV": -0.14, "rev-vdW-DF2_prefactor_over_the_top_at_300_°C_per_s": "9.4e+13", "log10_rate_constant_per_s": {"rev-vdW-DF2": [0.3, 2.8, 4.5], "r²SCAN+rVV10": [-2.1, 0.8, 2.8], "optB88-vdW": [1.7, 4.0, 5.5], "RPBE": [3.8, 5.7, 7.0], "range": [5.9, 4.9, 4.2], "range_without_RPBE": [3.8, 3.2, 2.7]}}, "backward": {"rev-vdW-DF2_zero_point_change_to_the_top_eV": -0.02, "rev-vdW-DF2_prefactor_over_the_top_at_300_°C_per_s": "7.4e+12", "log10_rate_constant_per_s": {"rev-vdW-DF2": [5.3, 6.7, 7.6], "r²SCAN+rVV10": [4.5, 6.0, 7.0], "optB88-vdW": [5.8, 7.0, 7.9], "RPBE": [5.7, 7.0, 7.9], "range": [1.3, 1.0, 0.9], "range_without_RPBE": [1.3, 1.0, 0.9]}}}, "in_rev-vdW-DF2": {"apart": {"HCOOH*": "O to 2 Mo; C to 3 Mo; O to 1 Mo", "I*": "I to 3 Mo", "HI*": "I to 1 Mo", "HCOO*": "O to 1 Mo (×2)"}, "along_the_path": {"before": {"eV_against_the_top_on_the_structures_mesh": -1.1, "parting_O4–H5_Å": 0.98, "forming_H5–I6_Å": 3.87, "bonded": "O to 1 Mo; I to 3 Mo"}, "top": {"eV_against_the_top_on_the_structures_mesh": 0.0, "parting_O4–H5_Å": 2.13, "forming_H5–I6_Å": 1.68, "bonded": "O to 2 Mo; I to 1 Mo"}, "after": {"eV_against_the_top_on_the_structures_mesh": -0.01, "parting_O4–H5_Å": 2.96, "forming_H5–I6_Å": 1.69, "bonded": "O to 2 Mo; I to 1 Mo"}}, "at_the_top": {"bonds_to_the_slab_Å": {"O1–Mo(s)": [2.13, 2.23], "I6–Mo(s)": [2.91]}, "own_bonds_Å": {"O1–C2": 1.33, "C2–H3": 1.11, "C2–O4": 1.22, "H5–I6": 1.68}, "bader_charge_e": -0.73, "bader_charges_e": {"O1": -1.2, "C2": 1.54, "H3": 0.06, "O4": -1.14, "H5": -0.01, "I6": 0.03}, "work_function_eV": {"the_layer_alone": 4.17, "with_it": 4.3}, "wavenumbers_cm-1": "66i 56 65 75 112 127 151 235 267 302 448 737 952 1110 1331 1630 1857 2888", "to_the_nearest_spectators_Å": ["H3–I(l) 2.97", "C2–I(l) 3.66", "I6–I(l) 3.80"], "structure_Å": "O1 0.00 0.00 1.66; C2 -0.23 -0.29 2.94; H3 -1.26 -0.66 3.11; O4 0.59 -0.14 3.84; H5 0.78 1.96 3.54; I6 0.10 3.29 2.75; Mo(s) -1.15 0.31 -0.10; Mo(s) 1.58 0.27 0.11; Mo(s) 0.67 2.90 -0.07; I(l) -3.97 -1.54 2.29; I(l) -0.29 -3.89 2.26; I(l) 3.59 4.74 2.28"}}, "doubts": ["Some of these results are doubtful; see the notes after them."], "notes_on_the_results": {"doubts": ["In rev-vdW-DF2 1 of 5 starts of HI* on the clean face didn't stay as they were. The lowest of those became H* + I*, 2.49 eV below the given state, which may be short-lived."]}, "run_times": ["a search for a fragment's layers with the learned potential PET-MAD (74 atoms): 528 s on 16 vCPUs (AMD EPYC).", "anneals by molecular dynamics, and relaxations with a learned potential, and not DFT (70 atoms): 91 s on one shared H100.", "relaxations with a learned potential, and not DFT (70 atoms): 1 s on one shared H100.", "rev-vdW-DF2 relaxation of a slab in our DFT code, 5 runs (70 atoms): 46 to 105 s each on 16 vCPUs (AMD EPYC, Intel Xeon).", "rev-vdW-DF2 single point on a slab in our DFT code, with a search for lower electronic states, 4 runs (70 to 76 atoms): 30 to 614 s each on 16 vCPUs (AMD EPYC).", "a search for a fragment's poses with the learned potential PET-MAD (69 atoms): 295 s on 16 vCPUs (AMD EPYC).", "a search for a step's saddles with the learned potential PET-MAD, 2 runs (70 to 76 atoms): 942 to 1,327 s each on 16 vCPUs (AMD EPYC).", "a search for a fragment's poses among spectators with the learned potential PET-MAD (75 atoms): 374 s on 16 vCPUs (Intel Xeon).", "rev-vdW-DF2 search for a saddle and its ends in our DFT code, with the learned potential PET-MAD choosing the steps (76 atoms): 1,025 s on 16 vCPUs (Intel Xeon).", "r²SCAN+rVV10 single point on a slab in our DFT code, with a search for lower electronic states, 2 runs (70 to 76 atoms): 264 to 316 s each on 16 vCPUs (AMD EPYC, Intel Xeon).", "optB88-vdW single point on a slab in our DFT code, with a search for lower electronic states, 2 runs (70 to 76 atoms): 94 to 159 s each on 16 vCPUs (AMD EPYC, Intel Xeon).", "RPBE single point on a slab in our DFT code, with a search for lower electronic states, 2 runs (70 to 76 atoms): 58 to 59 s each on 16 vCPUs (AMD EPYC).", "rev-vdW-DF2 force constants of an adsorbate by finite differences in our DFT code (76 atoms): 572 s on 16 vCPUs (AMD EPYC)."]}